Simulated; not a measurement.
{"formula": "SrLaTi2O6", "space_group": "I-42m", "property": "orbital make-up of the electronic states", "method": {"name": "r²SCAN+U (U = 1.4 eV on Ti), with Löwdin's projections of the states", "program": "our DFT code", "known_error": "In our tests on eleven compounds of Cr to Ni, VASP's U, which acts on other orbitals than our DFT code's, gave the d states 1 to 9 points more of the valence edge, in one made the lowest empty state another band's, and moved the d states' centre up by up to 0.4 eV and the anion's p down by up to 0.6 in the five where those were compared, while another choice of orbitals often changes a share by 10 to 60% of itself."}, "notes": ["Our DFT code projects the states on free atoms' orbitals, made orthogonal by Löwdin's method, and our own script averages over energy, so counts and shares are approximate.", "A shell's centre is the mean energy of the middle 80% of its filled states, over all its element's atoms, and its marks are the means around their 10% and 90% points. Its count includes its share of the bonds, so a formally empty shell has one too.", "What a shell has below the lowest energy that is counted, as in the 2s bands of N, O and F, is left out, so its count can be short.", "Energies are from the Fermi level, and states are counted down to −12 eV. A shell may have gaps between its marks, so its centre is a mean and needn't be a level. Weight in a distant band can pull a mark far out, and the centre too.", "The U lowers the filled states of the shell that it acts on and raises the empty ones, so these figures depend on its size.", "Densities of states are of both spins, and are converged to about 5%, except beside narrow peaks and in dips. Those at the Fermi level are averaged over about 0.1 eV, so beside a steep edge they take in its tail.", "The rest of the states lies in shells that aren't named, such as most elements' outer s, or in no orbital, as between the atoms. Most metals' empty p shells aren't projected on, so their neighbours' counts and shares take in part of that weight.", "The empty d shell of Sr is projected on for the shares, and not for the counts.", "The d shells of Sr and La are wide enough to take in part of the neighbours' states, so their weight in the filled states and at the Fermi level can be too high.", "The f shell of La is empty in the free atom, so its count is mixed in from other states, and its weight in the filled states and at the Fermi level depends much on the projection.", "The remaining notes are on the crystal's structure and ground state.", "r²SCAN+U can choose the wrong magnetic order, or give one to a crystal that really has none.", "A U can give moments to a compound with one d electron that really has none, as it does the metal SrVO₃, and VO₂, whose ions really pair."], "caution": "The crystal's structure or ground state is in some doubt; see the notes after the results.", "values": {"filled_shells": {"La 5d": {"electrons_per_atom": 1.1, "centre_eV": -6.14, "lower_mark_eV": -7.4, "upper_mark_eV": -4.4}, "La 4f": {"electrons_per_atom": 0.2, "centre_eV": -4.92, "lower_mark_eV": -6.7, "upper_mark_eV": -1.6}, "Ti 3d": {"electrons_per_atom": 2.0, "centre_eV": -5.44, "lower_mark_eV": -7.3, "upper_mark_eV": -0.3}, "O 2p": {"electrons_per_atom": 5.0, "centre_eV": -5.6, "lower_mark_eV": -7.2, "upper_mark_eV": -4.1}}, "states_at_the_fermi_level_per_eV_per_atom": 0.2, "mean_states_per_eV_per_atom_in_ranges_from_the_fermi_level": {"−1.5 to 0 eV": 0.067, "−0.3 to 0 eV": 0.17, "0 to 0.3 eV": 0.26, "0 to 1.5 eV": 0.66}, "shares_at_the_fermi_level_percent": {"Ti 3d": 82, "O 2p": 10, "La 4f": 4, "La 5d": 3, "Sr 4d": 1, "the rest": 1}, "states_at_the_fermi_level_per_eV_per_atom_of_its_element": {"Sr 4d": 0.016, "La 5d": 0.049, "La 4f": 0.072, "Ti 3d": 0.8, "O 2p": 0.032}}, "structure": {"cell": {"a": 5.526, "c": 7.934}, "sites": [["Sr", "2a", 0, 0, 0], ["La", "2b", 0, 0, 0.5], ["Ti", "4d", 0, 0.5, 0.25], ["O", "4c", 0, 0.5, 0], ["O", "8i", 0.207, 0.207, 0.2554]], "relaxed_in": "r²SCAN+U (U = 1.4 eV on Ti)", "starting_structure": "a calculated one, made by putting other elements into a structure from the Materials Project or the Crystallography Open Database and relaxing it with the learned potential PET-OMat"}, "ground_state": {"method": "r²SCAN+U", "program": "our DFT code", "energy_above_hull_meV_per_atom": 11, "magnetic_order": "ferromagnetic"}, "notes_on_the_results": {"notes": ["Within 1.5 eV of the Fermi level the density of states, per eV and atom and averaged over about 0.1 eV, is highest (2.39) at the upper end of that range. Unaveraged, it is under 0.002, as in a gap or a very light band, from about −3.63 to −0.78 eV.", "The remaining notes are on the crystal's structure and ground state.", "Another structure of this formula, one built by analogy with a form of SrPrMn₂O₆, in space group Pc, lies 7 meV per atom below the crystal.", "The Ti ions lie on a symmetry axis and, by a rough count from the net moment, may have their d level partly filled, and no run started from a Jahn–Teller distortion that alternates from ion to ion. So r²SCAN+U could have missed a gap that needs such a distortion, or an order of the orbitals or charges.", "The electrons with a U may settle in several states, and this is the lowest that a search found in this cell.", "The crystal comes out as a metal with its U, which suits insulators: a U favours moments, and an order of charges or orbitals that would open a gap can be missed."]}, "run_times": {"this_property": ["Our DFT code, r²SCAN+U single point with density of states, 2 runs (10 atoms, 9×9×9 k-mesh, 17×17×17 k-mesh for the density of states, spin-polarised): 79 to 84 s each on 16 vCPUs (AMD EPYC).", "Of these, the runs added for the analysis of the shells (methods run: r²SCAN+U) used 21 vCPU-minutes.", "Of these, the runs added for the analysis of the Fermi level (methods run: r²SCAN+U) used 22 vCPU-minutes.", "A calculation may also rest on runs that weren't added for it."]}}